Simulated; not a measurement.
{"subject": "Diffusion of one W adatom on one layer of pseudomorphic Pd on Mo(110)", "series": ["Adatoms on one layer of pseudomorphic Pd on Mo(110), in which the adatom changes", "W adatoms on Mo(110), with a pseudomorphic cap beneath them, in which the cap changes"], "substrate": "The cell has Mo₄₈Pd₁₆ and one adatom, in 10.89 × 10.89 Å at 109°, and is 22.2 Å high. It was cut from the bcc crystal (a = 3.143 Å in r²SCAN+rVV10), with close-packed rows along x, and its lowest 32 atoms are held. The added element's arrangement is a chosen model, begun on the sites that continue the metal's own stacking, and wasn't compared with others, such as mixed, clustered or misfitted ones. The clean slab was relaxed in each semilocal method, also from one random shake, after which it distorted by up to 0.52 Å in r²SCAN+rVV10 (which lowers the cell by 1.13 eV). Each method keeps its own lowest structure, and the others' began from r²SCAN+rVV10's. No other reconstruction was tried, whatever the real face does.", "method": {"r²SCAN+rVV10": "Plane-wave PAW in the DFT code, with a cutoff of 450 eV (the middle of a smooth one), 3 × 3 k-points centred on Γ, Gaussian smearing of 0.15 eV extrapolated to zero, and a dipole correction. Spin is collinear, with a free moment. Each site and saddle is converged to 0.03 eV/Å on DFT's own forces, and each saddle's DFT curvature along its path is negative or nearly zero, unless a doubt says otherwise. Forces had an SCF tolerance of 1e-6 eV an atom, which is looser than the default. Each energy had the default, and the program's search for lower electronic states.", "PBEsol": "Converged in the same way at its own lattice constant (-0.4%), with a cutoff of 420 eV. Its points began at r²SCAN+rVV10's, and it had no search of its own for other sites or paths.", "RPBE": "Converged in the same way at its own lattice constant (+1.0%), with a cutoff of 420 eV. Its points began at r²SCAN+rVV10's, and it had no search of its own for other sites or paths.", "search": "The learned potential PET-MAD-S v1.6.0, corrected to this case's 24 r²SCAN+rVV10 points, proposed the structures. From 9 unlike places it found 1 site and traced 2 paths between sites, and 2 exchanges with one surface atom, of which DFT followed the lowest if it came within about 0.6 eV of the hops. Every energy here is DFT's, but which sites a saddle joins, and the stability of each point in other directions, rest on that corrected potential.", "left_out": "The energies have no zero-point or thermal part, and no spin–orbit coupling. The cell is neutral, and the surface has no defects but those named."}, "known_errors": ["No measurement on a strained, capped, alloyed or partly covered metal was compared. Against 87 measured barriers on flat faces, mostly of metals, r²SCAN+rVV10's median error is 26% (0.08 eV), more often too high than too low, which misses our mark of 20%. Between cases that share an adatom or a substrate and differ by over 0.1 eV, it has the right order in 169 of 186 pairs, with a mean error of 47% of the mean difference. The measurements have errors too, and those of different laboratories sometimes differ severalfold. On the 67 that all three have, the median errors are 25% in r²SCAN+rVV10, 26% in PBEsol and 19% in RPBE.", "Against 26 measured adsorption energies of metal atoms, nearly all on metals, r²SCAN+rVV10's median error is 26% (0.53 eV; always guessing the measured median gives 15%), and it binds too strongly in 21. That misses our mark of 10%.", "A harder search from other starts, begun on another potential, was made for 24 random cases of this sort. It changed none of 31 barriers by over 0.03 eV, and 2 more had a value in only one of the searches. Rearranged structures are only met by chance, and it met one over 0.1 eV below the usual search's lowest in 1 of those cases. In one its lowest site was 1.6 eV (20%) higher.", "In 15 random cases on flat metals, two more layers with a finer k-mesh and more vacuum changed barriers by a mean of 0.01 eV (2% of their mean size) and at most 0.03 eV, and adsorption energies by a mean of 0.04 eV (1% or less of their mean size) and at most 0.14 eV. In 1 case the larger cell gave no barrier. In one more the two cells' lowest sites were unlike structures, 2.8 eV apart.", "In 11 random cases on flat metals, a wider cell changed barriers by a mean of 0.01 eV (3% of their mean size) and at most 0.07 eV, and adsorption energies by a mean of 0.04 eV (1% of their mean size) and at most 0.11 eV. In one more the two cells' lowest sites were unlike structures, 1.1 eV apart."], "meanings": "An adsorption energy is from the clean slab and the free atom, and is negative where the atom binds. A barrier for hopping is the highest saddle on the lowest route that was found from the adatom's lowest site to a copy of it, less that site's energy. A structure counts as rearranged, and not as a site, if an atom of the slab has left its place, or if the adatom lies over 2 Å below where it would touch the slab from above (by covalent radii). In an exchange the adatom takes a surface atom's place, and that atom becomes the adatom. Its barrier also counts from the lowest site.", "doubts": ["Some of these results are doubtful; see the notes after them."], "energies_eV": {"barrier for hopping, in the easiest direction": {"r²SCAN+rVV10": 0.92, "PBEsol": 1.059, "RPBE": 0.856}, "barrier for exchange with a surface atom": {"r²SCAN+rVV10": 0.307, "PBEsol": 0.205, "RPBE": 0.357}, "adsorption energy": {"r²SCAN+rVV10": -4.092, "PBEsol": -5.05, "RPBE": -3.557}, "energy after an exchange, from the adatom's lowest site": {"r²SCAN+rVV10": -2.542}, "adsorption energy in the rearranged structure": {"r²SCAN+rVV10": -6.634}}, "agreement_between_methods": ["The barrier for hopping spans 0.203 eV among these 3 methods, or 21% of their mean size.", "The adsorption energy spans 1.493 eV among these 3 methods, or 35% of their mean size.", "Of the easiest hop and exchange, exchange is lower in r²SCAN+rVV10, PBEsol and RPBE.", "They agree on the sign of each energy that more than one of them gives."], "rates_per_second": {"about": "At 25, 100, 250 and 400 °C, for crossing one copy of that saddle from the site that its barrier counts from, by transition-state theory with no tunnelling or recrossing. Every method takes r²SCAN+rVV10's prefactors, which treat the adatom alone, on a held slab, as a quantum harmonic oscillator. The prefactors haven't been checked against measurements, and an error of 0.1 eV in a barrier changes a rate 49-fold at 25 °C and 5.6-fold at 400 °C.", "hopping, in the easiest direction": {"prefactor": "6.4e12, 6.3e12, 6.3e12, 6.3e12 (from vibrations of 3.1, 3.8 and 4.0 THz at the site, and 2.2 and 3.4 THz across the saddle)", "r²SCAN+rVV10": "1.8e-3, 2.4e0, 8.6e3, 8.1e5", "PBEsol": "8.0e-6, 3.2e-2, 3.9e2, 7.4e4", "RPBE": "2.2e-2, 1.7e1, 3.6e4, 2.4e6", "fastest_over_slowest": "2.7e3, 5.5e2, 90, 33"}, "exchange with a surface atom": {"prefactor": "6.4e12, 6.3e12, 6.3e12, 6.3e12 (assumed to be that for hopping in the easiest direction, so these rates may be tenfold off or more)", "r²SCAN+rVV10": "4.1e7, 4.5e8, 6.9e9, 3.2e10", "PBEsol": "2.2e9, 1.1e10, 6.7e10, 1.8e11", "RPBE": "5.9e6, 9.6e7, 2.3e9, 1.3e10", "fastest_over_slowest": "3.7e2, 1.1e2, 29, 14"}}, "routes_in_r²SCAN+rVV10": {"barrier for hopping, in the easiest direction": "Routes of this height span the whole plane. On the corrected potential one of them has 1 move, of 2.7 Å, and advances by (0.9, -2.6) Å.", "barrier for exchange with a surface atom": "On the corrected potential the Pd atom that is pushed out ends 2.9 Å from where the adatom was, along [001]."}, "sites_and_saddles_in_r²SCAN+rVV10": {"lowest site": {"place": "a long bridge (the lattice's own site)", "nearest_neighbours_A": "2 Pd at 2.38, 1 Pd at 2.46, 1 Pd at 2.53", "height_over_the_clean_slab's_outermost_atom_A": 1.5, "most_displaced_atom_of_the_slab": "Pd, by 0.39 Å", "adatom's_Bader_charge_e": 0.7, "adatom's_Hirshfeld_moment_muB": 1.44, "cell's_moment_muB": 1.4, "change_in_the_work_function_eV": -0.02, "atoms_around_the_adatom_A": "W 0.00 0.00 0.00; Pd 1.21 1.52 -1.38; Pd -1.03 -1.65 -1.38; Pd -1.66 1.17 -1.38; Pd 1.70 -1.20 -1.42; Mo -0.30 0.21 -3.55; Pd 0.06 3.91 -1.52; Pd -3.67 -1.36 -1.52"}, "saddle of the hop": {"energy_over_the_lowest_site_eV": 0.92, "place": "a short bridge", "nearest_neighbours_A": "2 Pd at 2.47", "height_over_the_clean_slab's_outermost_atom_A": 2.01, "most_displaced_atom_of_the_slab": "Pd, by 0.19 Å", "adatom's_Bader_charge_e": 0.42, "adatom's_Hirshfeld_moment_muB": 3.36, "cell's_moment_muB": 2.65, "change_in_the_work_function_eV": -0.29, "adatom's_rough_share_of_the_motion_along_the_path": 0.87, "atoms_around_the_adatom_A": "W 0.00 0.00 0.00; Pd -1.40 -0.04 -2.04; Pd 1.41 -0.20 -2.02; Pd 0.44 2.27 -1.90; Pd -0.37 -2.55 -1.96; Pd -2.25 2.52 -2.01; Pd 2.34 -2.76 -1.98"}, "saddle of the exchange": {"energy_over_the_lowest_site_eV": 0.307, "nearest_neighbours_A": "1 Pd at 2.31, 1 Pd at 2.37, 1 Pd at 2.38, 1 Pd at 2.42, 1 Mo at 2.88", "height_over_the_clean_slab's_outermost_atom_A": 0.96, "most_displaced_atom_of_the_slab": "Pd, by 0.84 Å", "adatom's_Bader_charge_e": 0.74, "adatom's_Hirshfeld_moment_muB": 0.61, "cell's_moment_muB": 0.58, "change_in_the_work_function_eV": 0.07, "adatom's_rough_share_of_the_motion_along_the_path": 0.61, "atoms_around_the_adatom_A": "W 0.00 0.00 0.00; Pd -1.03 -1.91 -0.80; Pd 1.19 1.86 -0.84; Pd -1.81 1.30 -0.85; Pd 2.07 -0.87 -0.91; Mo -0.25 0.35 -2.85; Mo 0.62 -2.16 -3.01; Pd -3.51 -1.15 -0.94; Mo 2.40 0.55 -3.12; Pd 3.80 1.50 -0.92"}, "end of the exchange": {"energy_over_the_lowest_site_eV": -2.542, "nearest_neighbours_A": "1 Pd at 2.47, 1 Mo at 2.56, 1 Pd at 2.63, 1 Pd at 2.64, 1 Mo at 2.66, 1 Mo at 2.68, 1 Pd at 2.73, 1 Pd at 2.75, 1 Pd at 2.77", "height_over_the_clean_slab's_outermost_atom_A": -0.1, "most_displaced_atom_of_the_slab": "Pd, by 2.24 Å, with its neighbours 1 W at 2.47, 1 Pd at 2.68, 1 Pd at 2.73 Å", "place": "in the place of the atom that it pushed out", "adatom's_Bader_charge_e": 0.67, "adatom's_Hirshfeld_moment_muB": 0.0, "change_in_the_work_function_eV": -0.05, "atoms_around_the_adatom_A": "W 0.00 0.00 0.00; Pd -0.93 -1.22 1.93; Mo 0.33 1.44 -2.10; Pd 2.61 -0.31 0.19; Pd -1.11 2.39 0.16; Mo 1.25 -1.16 -2.04; Mo -1.42 -1.13 -1.97; Pd 0.70 -2.63 0.15; Pd 1.62 2.22 0.15; Pd -2.76 -0.17 0.19; Mo -2.40 1.40 -2.00; Pd -2.03 -2.81 0.08; Mo 3.04 1.35 -2.00"}}, "clean_surface": {"work_function_eV": {"r²SCAN+rVV10": 4.49, "PBEsol": 4.59, "RPBE": 4.27}, "top_layer's_d_band_centre_from_the_Fermi_level_eV": {"r²SCAN+rVV10": {"Pd": -2.57}}}, "free_atom": {"moment_muB": {"r²SCAN+rVV10": 6.0, "PBEsol": 6.0, "RPBE": 6.0}, "note": "Each is that method's lowest state, while the real atom has 4 unpaired electrons (by ASE's table)."}, "notes_on_the_results": {"doubts": ["The search met a structure in which the atom has gone beneath the surface, or displaced or reacted with its atoms, and which is 2.54 eV lower in r²SCAN+rVV10. So any barriers are those of a metastable adatom. In r²SCAN+rVV10 that structure is the exchange's end."]}, "run_times": ["r²SCAN+rVV10 relaxation of a bulk metal in the DFT code (1 atoms): 9 s on 8 vCPUs (AMD EPYC).", "r²SCAN+rVV10 relaxation of a clean slab (64 atoms): 426 s on 16 vCPUs (AMD EPYC).", "search for sites and paths on the learned potential PET-MAD-S v1.6.0 (65 atoms): 352 s on 8 vCPUs (AMD EPYC).", "r²SCAN+rVV10 single points that steer the search in the DFT code, 5 runs (65 atoms): 153 to 558 s each on 16 vCPUs (AMD EPYC, Intel Xeon, Intel Xeon 6975P-C).", "search for sites and paths on the learned potential PET-MAD-S v1.6.0, corrected to the DFT points so far, 3 runs (65 atoms): 276 to 346 s each on 8 vCPUs (AMD EPYC).", "r²SCAN+rVV10 points that settle a minimum, and its search for lower states, in the DFT code, 2 runs (65 atoms): 525 to 1,627 s each on 16 vCPUs (Intel Xeon, Intel Xeon 6975P-C).", "r²SCAN+rVV10 points that settle a saddle, and its search for lower states, in the DFT code, 2 runs (65 atoms): 1,553 to 1,938 s each on 16 vCPUs (AMD EPYC, AMD EPYC 9755).", "r²SCAN+rVV10 single point of a clean slab, with the search for lower states, in the DFT code (64 atoms): 349 s on 16 vCPUs (AMD EPYC).", "r²SCAN+rVV10 states of a free atom in the DFT code (1 atoms): 31 s on 8 vCPUs (AMD EPYC).", "r²SCAN+rVV10 single points for the adatom's vibrations in the DFT code, 2 runs (65 atoms): 870 to 924 s each on 16 vCPUs (Intel Xeon, Intel Xeon 6975P-C).", "PBEsol relaxation of a bulk metal in the DFT code (1 atoms): 7 s on 8 vCPUs (AMD EPYC).", "PBEsol relaxation of a clean slab, 2 runs (64 atoms): 30 to 202 s each on 16 vCPUs (AMD EPYC).", "PBEsol single point of a clean slab, with the search for lower states, in the DFT code (64 atoms): 196 s on 16 vCPUs (AMD EPYC).", "PBEsol states of a free atom in the DFT code (1 atoms): 13 s on 8 vCPUs (AMD EPYC).", "PBEsol points that settle a minimum, and its search for lower states, in the DFT code (65 atoms): 313 s on 16 vCPUs (Intel Xeon 6975P-C).", "PBEsol points that settle a saddle, and its search for lower states, in the DFT code, 2 runs (65 atoms): 474 to 3,443 s each on 16 vCPUs (AMD EPYC, Intel Xeon).", "RPBE relaxation of a bulk metal in the DFT code (1 atoms): 7 s on 8 vCPUs (AMD EPYC).", "RPBE relaxation of a clean slab, 2 runs (64 atoms): 27 to 210 s each on 16 vCPUs (AMD EPYC).", "RPBE single point of a clean slab, with the search for lower states, in the DFT code (64 atoms): 279 s on 16 vCPUs (AMD EPYC).", "RPBE states of a free atom in the DFT code (1 atoms): 13 s on 8 vCPUs (AMD EPYC).", "RPBE points that settle a minimum, and its search for lower states, in the DFT code (65 atoms): 453 s on 16 vCPUs (Intel Xeon 6975P-C).", "RPBE points that settle a saddle, and its search for lower states, in the DFT code, 2 runs (65 atoms): 452 to 525 s each on 16 vCPUs (AMD EPYC, Intel Xeon)."]}